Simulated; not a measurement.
{"material": "A free film of tetragonal (P4₂/nmc) ZrO2 with (001) faces, 4 layers of cations thick, at its crystal's own lattice, bare", "series": ["A free film of tetragonal (P4₂/nmc) ZrO2 with (001) faces, at its crystal's own lattice, bare. What changes is the thickness.", "A free film of a compound in the phase tetragonal (P4₂/nmc) with (001) faces, 4 layers of cations thick, at its crystal's own lattice, bare. What changes is the compound.", "A free film of ZrO2 with faces that come from the fluorite cube's {100}, 4 layers of cations thick, at its crystal's own lattice, bare. What changes is the phase and its face.", "A free film of tetragonal (P4₂/nmc) ZrO2 with (001) faces, 4 layers of cations thick, bare. What changes is the strain.", "A free film of tetragonal (P4₂/nmc) ZrO2 with (001) faces, 4 layers of cations thick, at its crystal's own lattice, with both faces ended alike. What changes is the ending."], "method": "Plane-wave PAW DFT in VASP 6.6.1, with static nuclei and a 600 eV cutoff, on a neutral periodic film of Zr8O16 with 14 Å of vacuum and a dipole correction. It was cut from the crystal's r²SCAN+rVV10 structure (indexed on a cell of 3.595, 3.595 and 5.204 Å at 90.0°, 90.0° and 90.0°), with a face of 5.084 × 5.084 Å at 90.0°. Energies are on a 2×2 k-mesh that is shifted off Γ. Levels are on a 2×2 one with Γ, which can miss a band's edge, and so are HSE06's energies, as differences from r²SCAN+rVV10's. One-shot HSE06 is HSE06's energy and levels on r²SCAN+rVV10's orbitals, without self-consistency. There is no vibrational energy, substrate or electrode. The learned potential PET-MAD, with an electrostatic term of ours, relaxed 153 arrangements of a face on 1 cut between the layers of cations, with the inside held, and then 14 whole films. It also relaxed 3 starts made from the forms that like films take at another thickness or strain, in a smaller cell or in a like compound. With steps from PET-MAD, r²SCAN+rVV10 relaxed 1 structure. No larger cell was searched, and no other phase unless this film or a like one fell into it. Every atom was free, with no symmetry. The other functionals' values are single points on that structure and on its crystal's. By our own marks, a film keeps its phase if at most a twentieth of its middle layers' bonds break, as few are new, and as vectors they lie within 0.3 Å of the crystal's on average, and keep 40% of the differences between their lengths. A bond that moves by over 1.2 Å counts as broken.", "known_errors": ["r²SCAN+rVV10's bare surface energies, as means over Wulff shapes, against 17 measured on oxides, nearly all by calorimetry on powders: 28% off on average (our mark is 25%), and 7 are too large in size; the changes between them are 79% off (mark 50%), and 37 of 49 go the right way. This missed our marks. The measurements disagree too: monoclinic ZrO2 has 3.45 J/m² by its heat of solution (Radha et al., 2009), and 1.93 by that of adsorbing water (Drazin and Castro, 2015).", "r²SCAN+rVV10's shifts of the outer atoms, against 18 from diffraction on TiO2, Al2O3, MgO and ZnO: 64% off on average (our mark is 40%), and 12 are too large in size; 16 of 18 have the right sign. This missed our marks.", "The crystals' ionisation energies in HSE06, one-shot or self-consistent, against 9 from photoemission on oxides and GaN: 7% off on average (our mark is 10%), and 3 are too large in size; the changes between them are 71% off (mark 50%), and 24 of 27 go the right way. This missed our marks.", "A search with twice the effort, from another seed, found a lower form, by over 0.02 J/m², in 0 of 40 bare films that keep their phase. The largest gain was 0.00 J/m², or 0% of their mean surface energy.", "The records give the forms so found, but a film with no such start may have missed as much.", "In PBEsol, Quantum ESPRESSO's energies for each area differ from VASP's by 1.1% on average, in 82 of our bare films.", "On average over the 319 of our bare ZrO2 films that had both, one-shot HSE06 differs from self-consistent HSE06 by 0.2% in the energy for each area, +0.05 eV (+0.6%) in the ionisation energy and +0.12 eV (+2.4%) in the gap."], "thickness_at_the_crystal's_density_nm": 1.04, "r²SCAN+rVV10_phase": "Of the 48 bonds that its middle has as cut, it has broken 0, and it has made 0 new. As vectors they lie 0.10 Å from the crystal's, and have 140% of the differences between their lengths. The coordination there is 5.5. So it keeps its phase.", "energies": {"about": "The film's energy over that of its crystal, for the area of its two faces, so it's their mean.", "surface_energy_J_per_m2": {"r²SCAN+rVV10": 1.629, "r²SCAN": 1.37, "PBEsol": 1.338, "LDA": 1.645, "one-shot HSE06": 1.254, "HSE06": 1.258, "spread_as_percent_of_the_main_value": 24}, "the_compound's_usual_phase": "monoclinic (P2₁/c)", "the_film's_energy_over_that_phase's_crystal_meV_per_cation": {"r²SCAN+rVV10": 718.0, "r²SCAN": 632.3, "PBEsol": 618.4, "LDA": 718.0, "one-shot HSE06": 602.2, "HSE06": 602.7}, "its_own_crystal's_part_of_that_meV_per_cation": {"r²SCAN+rVV10": 60.9, "r²SCAN": 79.8, "PBEsol": 78.7, "LDA": 54.7, "one-shot HSE06": 96.6, "HSE06": 95.3}}, "r²SCAN+rVV10_stress": {"about": "The film's stress beyond its crystal's, as the mean of its two faces. It's positive where a face would shrink, and x is along the cell's first axis.", "surface_stress_N_per_m": {"xx": 1.85, "yy": 1.85, "xy": -5.83}}, "levels_eV": {"the_top's_vacuum_over_the_bottom's": {"r²SCAN+rVV10": 0.0, "r²SCAN": 0.0, "PBEsol": 0.0, "LDA": 0.0, "HSE06": 0.0}, "about_the_edges": "Against the vacuum beside each face. The film's own edges are its last filled and first empty levels, wherever in the film they lie. The crystal's edges are those of the bulk, placed by the mean potential at the middle layers' cations, so they leave out surface states and confinement.", "the_film's_own_edges": {"r²SCAN+rVV10": {"top": {"ionisation_energy": 7.59, "electron_affinity": 3.65}, "bottom": {"ionisation_energy": 7.6, "electron_affinity": 3.66}, "gap": 3.94}, "one-shot HSE06": {"top": {"ionisation_energy": 8.37, "electron_affinity": 3.21}, "bottom": {"ionisation_energy": 8.37, "electron_affinity": 3.21}, "gap": 5.16}, "HSE06": {"top": {"ionisation_energy": 8.32, "electron_affinity": 3.29}, "bottom": {"ionisation_energy": 8.33, "electron_affinity": 3.29}, "gap": 5.04}}, "the_crystal's_edges": {"r²SCAN+rVV10": {"top": {"ionisation_energy": 7.98, "electron_affinity": 3.4}, "bottom": {"ionisation_energy": 7.98, "electron_affinity": 3.41}, "gap": 4.58}, "one-shot HSE06": {"top": {"ionisation_energy": 8.71, "electron_affinity": 2.91}, "bottom": {"ionisation_energy": 8.71, "electron_affinity": 2.91}, "gap": 5.8}, "HSE06": {"top": {"ionisation_energy": 8.73, "electron_affinity": 3.02}, "bottom": {"ionisation_energy": 8.73, "electron_affinity": 3.02}, "gap": 5.71}}}, "r²SCAN+rVV10_structure": {"about": "Coordinations are Hoppe's effective ones, with their weighted bond lengths. An anion's charge is Bader's, with its hydrogens'. A face's anions are those down to 1.2 Å under its outer layer of cations.", "space_group_within_0.05_A": "Pmmn", "its_cut_leaves_two_like_faces": true, "the_crystal": {"coordination": 6.7, "bond_A": 2.156, "bader_charge_e": 2.69, "anions": ["8 O on 4 cations at 2.23 Å, -1.34 e"]}, "layers_of_cations_from_the_top": {"coordination": [4.6, 5.5, 5.5, 4.6], "bond_A": [2.05, 2.105, 2.105, 2.05], "bader_charge_e": [2.6, 2.67, 2.67, 2.6]}, "spacings_between_them_A": [2.651, 2.64, 2.651], "their_changes_from_the_crystal's_percent": [1.9, 1.5, 1.9], "each_face's_anions_and_any_foreign_ones_inside": {"top": ["2 O on 2 cations at 2.03 Å, -1.27 e", "2 O on 4 cations at 2.26 Å, -1.34 e"], "bottom": ["2 O on 2 cations at 2.03 Å, -1.27 e", "2 O on 4 cations at 2.26 Å, -1.34 e"]}, "cell_A": [[5.084, 0.0, 0.0], [0.0, 5.084, 0.0], [0.0, 0.0, 23.8]], "fractional_positions": {"O": "0.7499 0.2496 0.7062; 0.2499 0.7496 0.7062; 0.2495 0.2500 0.6278; 0.7495 0.7500 0.6278; 0.2494 0.7501 0.5959; 0.7494 0.2501 0.5959; 0.2506 0.2508 0.5144; 0.7506 0.7508 0.5144; 0.2507 0.7508 0.4856; 0.7507 0.2508 0.4856; 0.2506 0.2491 0.4041; 0.7506 0.7490 0.4041; 0.2502 0.7493 0.3722; 0.7502 0.2493 0.3722; 0.2493 0.2501 0.2938; 0.7494 0.7501 0.2938", "Zr": "0.9999 0.9995 0.6669; 0.4999 0.4995 0.6669; 0.9996 0.4997 0.5555; 0.4995 0.9997 0.5555; 0.4996 0.4998 0.4445; 0.9996 0.9998 0.4445; 0.9992 0.5003 0.3331; 0.4992 0.0003 0.3331"}}, "run_times": ["a crystal's r²SCAN+rVV10 relaxation in VASP, with steps from PET-MAD, 2 runs (12 atoms): 274 to 305 s each on 16 vCPUs (AMD EPYC).", "a search of the faces with the learned potential PET-MAD, 2 runs (24 atoms): 124 to 249 s each on 16 vCPUs (AMD EPYC, Intel Xeon).", "a film's r²SCAN+rVV10 relaxation in VASP, with steps from PET-MAD (24 atoms): 290 s on 16 vCPUs (AMD EPYC).", "relaxations with the learned potential PET-MAD (24 atoms): 25 s on 8 vCPUs (AMD EPYC).", "a film's single points in VASP, in r²SCAN+rVV10, r²SCAN, PBEsol and the LDA, with Bader's charges by critic2 (24 atoms): 361 s on 16 vCPUs (Intel Xeon).", "a film's one-shot HSE06 single point in VASP, after one in r²SCAN+rVV10 (24 atoms): 246 s on 16 vCPUs (AMD EPYC).", "a film's HSE06 single point in VASP, after one in r²SCAN+rVV10 (24 atoms): 1,175 s on 16 vCPUs (Intel Xeon).", "a crystal's single points in VASP, in r²SCAN+rVV10, r²SCAN, PBEsol and the LDA, with Bader's charges by critic2 (12 atoms): 151 s on 8 vCPUs (AMD EPYC).", "a crystal's one-shot HSE06 single point in VASP, after one in r²SCAN+rVV10, 3 runs (12 atoms): 97 to 197 s each on 8 vCPUs (AMD EPYC).", "a crystal's HSE06 single point in VASP, after one in r²SCAN+rVV10 (12 atoms): 714 s on 16 vCPUs (AMD EPYC).", "a crystal's single points in VASP, in r²SCAN+rVV10, r²SCAN, PBEsol and the LDA, with Bader's charges by critic2, 2 runs (12 atoms): 155 to 179 s each on 16 vCPUs (AMD EPYC).", "a crystal's HSE06 single point in VASP, after one in r²SCAN+rVV10, 2 runs (12 atoms): 952 to 1,148 s each on 32 vCPUs (AMD EPYC)."]}